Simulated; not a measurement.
{"formula": "BaFeSi4O10", "space_group": "P4/ncc", "property": "the elastic constants, and the bulk, shear and Young's moduli", "method": {"name": "small strains, starting from the crystal as relaxed in PBEsol", "program": "our DFT code", "run_in": "PBEsol", "as_run": ["Our DFT code strained the relaxed crystal, in PBEsol."], "by_quantity": ["bulk modulus: PBEsol, Hill's mean"], "in_general": "The cell is strained slightly along each independent direction, its atoms are relaxed, and the elastic constants are read from the stresses, in the ground state's own method and magnetic order. The moduli are Hill's means for a dense polycrystal at 0 K. They say how a perfect crystal gives at first, and nothing of when it yields or breaks. Our DFT code, VASP or ABINIT gives the forces and stresses, and our own scripts fit the constants to them. Outside our DFT code they also relax the atoms, and they correct VASP's stress for its cutoff."}, "notes": ["Our DFT code strained the relaxed crystal, in PBEsol."], "values": {"bulk_modulus_in_GPa": 88, "shear_modulus_in_GPa": 27, "Young's_modulus_in_GPa": 74}, "structure": {"origin_choice": 2, "cell": {"a": 7.512, "c": 16.226}, "sites": [["Ba", "4b", 0.75, 0.25, 0], ["Fe", "4c", 0.25, 0.25, 0.0909], ["Si", "16g", 0.0145, 0.067, 0.3459], ["O", "8f", 0.531, 0.469, 0.25], ["O", "16g", 0.0007, 0.2183, 0.8643], ["O", "16g", 0.0229, 0.12, 0.0901]], "relaxed_in": "PBEsol", "starting_structure": "a measured one from the Crystallography Open Database"}, "notes_on_the_results": {"notes": ["Elastic constants in GPa (atoms relaxed under strains of about 1%, x along a and y in the plane of a and b): C₁₁ = 159, C₁₂ = 91.6, C₁₃ = 60.4, C₃₃ = 93.1, C₄₄ = 18.1, C₆₆ = 42.2.", "A polycrystal, by Hill's mean: bulk modulus 87.5 GPa, shear modulus 27.1 GPa, Young's modulus 73.6 GPa, Poisson's ratio 0.36."]}, "run_times": {"this_calculation": ["Our DFT code, PBEsol relaxation in a fixed cell for the elastic constants, 5 runs (64 atoms, 32 k-points, spin-polarised): from 43 s (2 steps) to 2.8 min (5 steps) on 16 vCPUs (AMD EPYC), summing to 9.9 min."]}}